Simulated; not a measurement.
{"series": "Loss of a proton from Ti(IV) with n × phosphate, at a net charge of 0", "what_changes": "the number of ligands, n", "about": "These values are gathered from the members' own records, and the series may have further members that aren't given here. A pair of members is compared in the methods that have both. The methods disagree on it if two put it in opposite orders, each by more than any stated margin, and it's otherwise too close to tell if one is within that margin. Signs are counted likewise. A percentage is null where the mean size is within the margin. Agreement between methods doesn't show that they're right.", "quantities": [{"quantity": "pKa, with 12 outer waters", "methods_and_checks": ["Single points in def2-TZVPD and SMD water, with any CCSD(T) in a local approximation (DLPNO) and near its basis limit, on B3LYP-D4's structures and vibrations of the lowest forms that a learned potential proposed, at 25 °C. Any CCSD(T) has ωB97M-V's outer waters. All methods share their arrangements, which scatter by about 6 kJ/mol a solute, so small differences between members may be chance. Against 183 pKa values of complexes and oxoacids that were measured, or follow from measured constants, ωB97M-V's values with 12 outer waters were 1.6 powers of ten off on average (26% of their mean size), with a mean error of −0.3. The other methods' average misses were: PBE0-D3(BJ) 2.2, r²SCAN-D4 2.6, CCSD(T) 2.1 (on 81). Between like-charged cases that differ only in the ion or the ligand, the 1548 changes were off by 55% of their measured mean size, and 90% of the 1221 of a power of ten or more had the right sign. Within one oxidation state, the 563 changes were off by 80% of their measured mean size, and 85% of the 362 of a power of ten or more had the right sign. The check of ωB97M-V, whose marks were 2 powers of ten, 50% and 85%, was missed. ", {"for": ["n = 1"], "about": "The local approximation can err more for a metal's oxo ions than for other species. On seven such reactions it was within 0.04 eV of canonical CCSD(T) for four, and off by 1.0, 2.2 and 2.3 powers of ten for the rest, the last being for HMnO₄'s pKa with no outer waters, which it puts at −2.0 against the canonical −4.3 (about 50% off)."}], "members": [{"member": "n = 1", "note": "[TiO(HPO₄)(H₂O)₄] ⇌ [Ti(HPO₄)(OH)₃(H₂O)₂]⁻ + H⁺.", "ωB97M-V": 2.0, "PBE0-D3(BJ)": 0.8, "r²SCAN-D4": -0.4}, {"member": "n = 2", "note": "[TiO(H₂PO₄)₂(H₂O)₃] ⇌ [Ti(H₂PO₄)₂(OH)₃(H₂O)]⁻ + H⁺.", "ωB97M-V": 2.8, "PBE0-D3(BJ)": 0.4, "r²SCAN-D4": -0.8}]}, {"quantity": "pKa, with no outer waters", "methods_and_checks": ["Single points in def2-TZVPD and SMD water, with any CCSD(T) in a local approximation (DLPNO) and near its basis limit, on B3LYP-D4's structures and vibrations of the lowest forms that a learned potential proposed, at 25 °C. Each species' form was chosen by ωB97M-V, allowing for outer waters, and so needn't be its lowest without them, or in another method. Against 184 pKa values of complexes and oxoacids that were measured, or follow from measured constants, ωB97M-V's values with no outer waters were 3.7 powers of ten off on average (61% of their mean size), with a mean error of −1.6. The other methods' average misses were: PBE0-D3(BJ) 3.7, r²SCAN-D4 3.6, LC-ωPBE-D3(BJ) 3.8, CCSD(T) 4.3 (on 98). Between like-charged cases that differ only in the ion or the ligand, the 1583 changes were off by 91% of their measured mean size, and 87% of the 1256 of a power of ten or more had the right sign. Within one oxidation state, the 564 changes were off by 118% of their measured mean size, and 85% of the 363 of a power of ten or more had the right sign. The check of ωB97M-V, whose marks were 2 powers of ten, 50% and 85%, was missed. ", {"for": ["n = 1"], "about": "The local approximation can err more for a metal's oxo ions than for other species. On seven such reactions it was within 0.04 eV of canonical CCSD(T) for four, and off by 1.0, 2.2 and 2.3 powers of ten for the rest, the last being for HMnO₄'s pKa with no outer waters, which it puts at −2.0 against the canonical −4.3 (about 50% off)."}], "members": [{"member": "n = 1", "note": "[TiO(HPO₄)(H₂O)₄] ⇌ [Ti(HPO₄)(OH)₃(H₂O)₂]⁻ + H⁺.", "ωB97M-V": -1.2, "PBE0-D3(BJ)": 0.7, "r²SCAN-D4": -1.5, "LC-ωPBE-D3(BJ)": 2.4}, {"member": "n = 2", "note": "[TiO(H₂PO₄)₂(H₂O)₃] ⇌ [Ti(H₂PO₄)₂(OH)₃(H₂O)]⁻ + H⁺.", "ωB97M-V": -0.2, "PBE0-D3(BJ)": 0.9, "r²SCAN-D4": -1.4, "LC-ωPBE-D3(BJ)": 2.9}]}]}